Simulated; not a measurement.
{"material": "amorphous Nb₄₀Ta₃₀Ti₃₀ oxide", "family": "optical oxide films and glasses", "design": {"base": "Ti", "second": "Nb", "second_percent": 40, "third": "Ta", "third_percent": 30, "fourth": null, "fourth_percent": 0}, "nominal_atomic_percent": {"Nb": 11.94, "O": 70.15, "Ta": 8.96, "Ti": 8.96}, "method": "One cell of this glass, which learned potentials quenched from the melt and DFT then relaxed. One cell's values scatter about the glass's. Springs kept the hot anions from pairing. So fast a quench leaves more disorder than a real glass has, and the composition may really crystallise or unmix. VASP then calculated the cells in r²SCAN+rVV10 at one k-point, without spin. A cell counts as relaxed if no force is over 0.15 eV/Å. A learned potential proposes how the ions follow a strain or a field, and directions in which it slides are pinned. That can leave one cell's modulus a fifth too high. The moduli are Voigt's averages, an upper bound. Neighbours are counted within 1.32 times the cation's usual distance to its three nearest anions, and their means are over the cations. The mean bond length averages each kind of bond's median. The formation energy is from the elements' crystals and molecules, whose runs had their own cutoff and k-meshes, with no correction. The electrons' responses are plain r²SCAN's. The spectrum is of independent electrons on a finer mesh, with the empty bands raised by HSE06's shift. Tauc's line is fitted where α is 30,000 to 200,000 per cm, and no gap is given where it ends well below the cells' lowest transitions. The index is at 633 nm, from ε∞ in a finite field, with that spectrum's dispersion.", "check_against_measurements": {"summary": "Against measurements on dense films and bulk glasses of oxides and oxynitrides, this method's mean error, and its root-mean-square error in a change, were: density 1% low and 5% (45 cases); Young's modulus 18% low and 21% (29 cases); index 1% high and 3% (34 cases); dielectric constant κ 3% low and 37% (76 cases); Tauc gap 13% low and 23% (31 cases, and 1 with no value). Over amorphous materials of all sorts, they were 1% high and 2% for 50 bond lengths, and 1% high and 13% for 53 coordination numbers. No formation energy or thermal conductivity was compared.", "properties": {"density": {"bar": "met", "least_change_taken_as_resolved": "12%"}, "Young's modulus": {"bar": "missed, with an error in a change of 21% (23% among films), against a bar of 11% and 64% for predicting no change", "least_change_taken_as_resolved": "26%"}, "refractive index": {"bar": "missed, with an error in a change of 4.1% among films, against a bar of 3.5% and 19% for predicting no change", "least_change_taken_as_resolved": "7%"}, "dielectric constant κ": {"bar": "missed, with an error in a change of 37% (45% among films), against a bar of 15% and 90% for predicting no change", "least_change_taken_as_resolved": "57%"}, "Tauc gap": {"bar": "missed, with an error in a change of 23%, against a bar of 9% and 39% for predicting no change", "least_change_taken_as_resolved": "26%"}, "mean bond length": {"bar": "missed, with an error in a change of 2.7% among films, against a bar of 2% and 22% for predicting no change", "least_change_taken_as_resolved": "4%"}, "mean coordination number": {"bar": "missed, with an error in a change of 13% (15% among films), against a bar of 10% and 69% for predicting no change", "least_change_taken_as_resolved": "17%"}}}, "atoms_in_the_cell": {"Nb": 11, "O": 68, "Ta": 9, "Ti": 9}, "density_g_per_cm3": 5.027, "youngs_modulus_gpa": 82.785, "mean_coordination": 5.345, "mean_bond_length_angstrom": 1.922, "formation_energy_ev_per_atom": -3.021, "bulk_modulus_gpa": 67.5, "shear_modulus_gpa": 31.949, "failures": [], "structure_from_the_learned_potential": {"cubic_cell_side_angstrom": 11.131, "positions_angstrom": {"Nb": [[6.113, 2.007, 4.435], [6.74, 5.979, 7.665], [3.121, 7.043, 0.202], [10.073, 3.766, 0.827], [0.708, 7.177, 4.434], [2.533, 4.496, 5.57], [10.484, 6.097, 7.261], [3.082, 2.475, 8.815], [6.545, 10.687, 6.981], [10.199, 2.624, 8.494], [10.693, 7.972, 10.514]], "O": [[10.19, 1.758, 6.746], [3.696, 2.963, 1.536], [3.325, 10.577, 3.543], [1.331, 7.753, 11.093], [1.425, 1.227, 0.09], [6.337, 1.594, 6.464], [3.485, 8.491, 1.481], [7.514, 5.317, 3.918], [1.125, 1.875, 8.278], [2.775, 8.389, 6.995], [9.512, 8.578, 1.019], [6.3, 0.401, 3.645], [10.12, 6.357, 0.317], [9.305, 9.046, 9.475], [8.617, 6.219, 7.544], [10.641, 7.372, 3.103], [5.021, 7.119, 10.876], [2.956, 0.488, 9.15], [4.771, 10.396, 6.766], [6.624, 9.477, 10.672], [7.88, 2.761, 4.677], [5.568, 4.673, 0.755], [10.74, 4.312, 7.808], [4.134, 9.223, 9.164], [10.923, 7.022, 8.869], [3.435, 4.251, 4.001], [1.22, 9.949, 8.453], [10.215, 0.734, 9.255], [5.81, 3.333, 3.144], [7.155, 6.863, 9.505], [7.6, 10.135, 5.538], [3.065, 5.651, 1.331], [7.273, 0.595, 8.532], [8.498, 10.47, 2.724], [7.521, 6.61, 1.229], [3.153, 3.599, 7.386], [11.08, 10.943, 2.284], [7.944, 8.003, 3.467], [6.535, 4.235, 6.762], [0.065, 9.988, 10.931], [1.635, 2.775, 5.563], [10.951, 7.578, 6.034], [8.306, 4.293, 0.027], [8.613, 0.132, 0.101], [2.428, 0.264, 6.379], [9.532, 4.941, 2.437], [5.109, 6.992, 8.096], [8.357, 2.904, 8.635], [9.843, 5.198, 5.489], [6.871, 9.273, 8.167], [0.794, 3.975, 1.327], [10.665, 3.27, 10.234], [9.917, 2.158, 1.625], [1.214, 5.414, 4.419], [1.559, 5.812, 6.949], [5.0, 6.249, 3.141], [5.018, 2.251, 8.934], [6.375, 4.55, 9.133], [4.199, 1.802, 4.778], [5.548, 8.786, 3.756], [3.937, 5.695, 6.18], [2.861, 6.415, 9.464], [10.473, 2.848, 4.028], [2.333, 8.057, 4.093], [2.638, 3.427, 10.277], [1.855, 1.803, 2.826], [6.513, 6.91, 5.937], [0.668, 0.527, 4.673]], "Ta": [[0.789, 0.158, 9.784], [6.915, 5.496, 10.923], [4.501, 4.471, 2.344], [3.154, 6.693, 7.626], [6.533, 6.845, 4.078], [6.574, 2.811, 8.044], [9.12, 4.135, 4.203], [7.998, 10.332, 9.755], [3.031, 10.156, 7.81]], "Ti": [[3.741, 8.846, 3.204], [7.245, 9.814, 3.764], [0.104, 1.434, 3.106], [5.651, 8.29, 9.59], [0.776, 1.404, 6.335], [9.209, 6.892, 1.864], [2.049, 2.758, 0.887], [2.706, 0.892, 4.36], [9.689, 10.405, 1.348]]}}, "structure_relaxed_by_dft": {"cubic_cell_side_angstrom": 11.126, "positions_angstrom": {"Nb": [[6.123, 2.005, 4.421], [6.749, 5.974, 7.637], [3.124, 7.041, 0.192], [10.056, 3.776, 0.841], [0.732, 7.182, 4.423], [2.517, 4.481, 5.563], [10.499, 6.103, 7.262], [3.069, 2.468, 8.814], [6.546, 10.693, 6.978], [10.204, 2.628, 8.508], [10.679, 7.966, 10.53]], "O": [[10.168, 1.756, 6.748], [3.692, 2.939, 1.517], [3.332, 10.593, 3.525], [1.33, 7.749, 11.089], [1.416, 1.223, 0.087], [6.35, 1.598, 6.457], [3.518, 8.491, 1.461], [7.523, 5.331, 3.916], [1.114, 1.853, 8.285], [2.775, 8.37, 6.98], [9.488, 8.588, 1.042], [6.297, 0.402, 3.59], [10.098, 6.372, 0.336], [9.292, 9.041, 9.488], [8.618, 6.215, 7.539], [10.657, 7.388, 3.094], [5.026, 7.081, 10.852], [2.954, 0.471, 9.139], [4.766, 10.406, 6.776], [6.611, 9.475, 10.687], [7.888, 2.746, 4.659], [5.569, 4.65, 0.762], [10.75, 4.31, 7.815], [4.131, 9.194, 9.157], [10.907, 7.011, 8.877], [3.393, 4.225, 3.973], [1.216, 9.909, 8.475], [10.189, 0.71, 9.248], [5.791, 3.337, 3.159], [7.149, 6.875, 9.485], [7.602, 10.127, 5.538], [3.065, 5.633, 1.313], [7.264, 0.603, 8.538], [8.574, 10.499, 2.791], [7.49, 6.603, 1.242], [3.136, 3.609, 7.399], [11.119, 10.97, 2.247], [7.946, 8.015, 3.426], [6.539, 4.233, 6.749], [0.057, 9.975, 10.94], [1.634, 2.747, 5.577], [10.959, 7.569, 6.029], [8.309, 4.311, 0.019], [8.595, 0.142, 0.129], [2.408, 0.241, 6.371], [9.535, 4.956, 2.444], [5.108, 6.98, 8.076], [8.358, 2.909, 8.644], [9.854, 5.195, 5.502], [6.869, 9.275, 8.167], [0.791, 3.978, 1.338], [10.666, 3.238, 10.248], [9.864, 2.176, 1.641], [1.207, 5.415, 4.403], [1.556, 5.803, 6.923], [4.996, 6.224, 3.134], [5.005, 2.231, 8.922], [6.363, 4.548, 9.127], [4.209, 1.803, 4.813], [5.554, 8.776, 3.755], [3.935, 5.661, 6.153], [2.859, 6.398, 9.455], [10.492, 2.872, 4.03], [2.375, 8.049, 4.082], [2.617, 3.438, 10.264], [1.863, 1.82, 2.856], [6.501, 6.915, 5.922], [0.658, 0.518, 4.664]], "Ta": [[0.782, 0.146, 9.772], [6.892, 5.5, 10.909], [4.473, 4.468, 2.338], [3.173, 6.675, 7.619], [6.518, 6.861, 4.058], [6.573, 2.807, 8.053], [9.12, 4.143, 4.207], [7.994, 10.339, 9.766], [3.032, 10.134, 7.806]], "Ti": [[3.752, 8.873, 3.182], [7.262, 9.842, 3.756], [0.111, 1.45, 3.109], [5.671, 8.288, 9.589], [0.745, 1.38, 6.326], [9.17, 6.922, 1.904], [2.042, 2.762, 0.871], [2.713, 0.908, 4.374], [9.706, 10.418, 1.351]]}}, "run_times": ["melt and quench on the learned potential PET-MAD-S 1.6 (with VASP's single points, to correct its pressure), 6 runs (97 to 104 atoms): 5,485 to 7,950 s each on 4 vCPUs (AMD EPYC).", "r²SCAN+rVV10 relaxation in VASP, 6 runs (97 to 104 atoms): 527 to 4,444 s each on 16 vCPUs (AMD EPYC, Intel Xeon).", "r²SCAN response to a field in VASP, 4 runs (97 to 104 atoms): 2,332 to 4,126 s each on 16 vCPUs (AMD EPYC).", "r²SCAN+rVV10 force constants in VASP, 4 runs (97 to 104 atoms): 652 to 984 s each on 16 vCPUs (AMD EPYC, Intel Xeon).", "r²SCAN+rVV10 elastic constants in VASP, 6 runs (97 to 104 atoms): 1,069 to 1,908 s each on 16 vCPUs (AMD EPYC, Intel Xeon).", "HSE06 levels in VASP, 4 runs (97 to 104 atoms): 215 to 419 s each on 16 vCPUs (AMD EPYC, Intel Xeon).", "r²SCAN optical spectrum in VASP, 4 runs (97 to 104 atoms): 620 to 674 s each on 16 vCPUs (AMD EPYC, Intel Xeon).", "r²SCAN response to a field in VASP (again, by damped steps, as the Born charges had missed their sum rule) (104 atoms): 5,917 s on 16 vCPUs (AMD EPYC)."]}